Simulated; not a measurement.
{"title": "HCl breaking the Si–Si back bond of (*O)(*Si)(*SiH)SiH, on Si(100)-(2×1), with one H on each dimer atom", "sort": "cleavage of a back bond", "process": "chemical etching, by neutral molecules or atoms in a vacuum, with no ions, light or solvent", "equation": "(*O)(*Si)(*SiH)SiH + HCl(g) → (*O)(*SiH)SiHCl + *SiH", "notation": "A star marks an atom that is bound to the rest of the solid, a dot a dangling bond, and (g) one molecule or atom in the gas.", "surface": "Si(100)-(2×1), with one H on each dimer atom. An O atom was put into one of the reacting atom's bonds to the solid.", "molecules": ["HCl, hydrogen chloride"], "series": [{"series": "A molecule breaks one of a surface atom's bonds (the proton's relay: none; the surface: Si(100)-(2×1), with one H on each dimer atom; the site: 1; the bond: to *Si (a back bond); the atom's end groups: H; the atom's bonds to the solid: 3; the O atoms in its back bonds: 1)", "what_changes": "the etchant", "here": "HCl"}, {"series": "A molecule breaks one of a surface atom's bonds (the etchant: HCl; the proton's relay: none; the surface: Si(100)-(2×1), with one H on each dimer atom; the site: 1; the atom's end groups: H; the atom's bonds to the solid: 3; the O atoms in its back bonds: 1; the kind of bond: one to the solid)", "what_changes": "the bond", "here": "to *Si (a back bond)"}, {"series": "A molecule breaks one of a surface atom's bonds (the etchant: HCl; the proton's relay: none; the surface: Si(100)-(2×1), with one H on each dimer atom; the site: 1; the bond: to *Si (a back bond); the atom's end groups: H; the atom's bonds to the solid: 3)", "what_changes": "the O atoms in its back bonds", "here": "1"}], "method": {"slab": "The slab was cut from the bulk crystal, with 7 atomic layers and an H-capped back. The lowest 2 layers and their H are held. For this record DFT relaxed all but the 32 held atoms of the slab's 81 (Si₅₆H₂₄O), in a periodic cell of 10.87 by 10.87 Å at 90° (1.18 nm²) that is 25 Å high. The cell's sides and the held atoms' places were set beforehand, with our DFT code, another plane-wave PAW code.", "dft": "Plane-wave PAW DFT in VASP 6.6.1, with a cutoff of 500 eV, a 2×2 mesh of k-points shifted from Γ by 0.5 and 0.5 of a step, Gaussian smearing of 0.01 eV and a dipole correction. Each gas is one molecule in a box, at the same cutoff. The PAW datasets are VASP's Cl_h, H_GW, O_GW_new and Si, whose projectors are applied in real space on slabs. Structures were converged on r²SCAN+rVV10's own forces, to 0.03 eV/Å unless a doubt says otherwise, by our optimiser, in which a learned potential only chooses the next point. Each energy is then a single point from a fresh start, with its total moment held at a whole number. Where a closed shell on a slab had orbitals that polarise easily, or a narrow gap, a start with opposed moments was tried too, and a triplet if that won, if the gap was narrow or, in r²SCAN+rVV10, if one atom had filled and empty levels close together. A molecule with a small gap was tried at other total moments. Other methods began from r²SCAN+rVV10's moments, and on a slab kept an open shell's total. The lowest state is given, and that search can miss a lower one. The values in HSE06-D3(BJ), rev-vdW-DF2 and RPBE are such single points on r²SCAN+rVV10's structures, and not those methods' own minima or saddles. RPBE has no dispersion term, so can put a state that dispersion binds, as it does a large adsorbed molecule, far too high. Short launches in RPBE start each run, seed its spins, and print the charges of r²SCAN+rVV10's orbitals, which they then hold still. Their energies and forces, of which VASP can warn, aren't used. HSE06's exact exchange is on VASP's coarser grid (PRECFOCK = Fast), which by an estimate puts about 1% of such cases off by 0.02 to 0.05 eV, or over 10% of a small value.", "search": "Paths were searched with the potential PET-MAD (PET-MAD-S 1.6, learned from r²SCAN without spin), with D3(BJ) added. From 1 choice of reacting atoms it relaxed 106 poses with the bonds half made, tried to climb from 14 of them to saddles, and drove the bonds from 26 other starts, and found 4 paths, repeats included. One of the lowest paths was then tried in DFT. Each saddle has a negative curvature in DFT, and was followed down on both sides. A lower path, or another reaction altogether, may exist. Any barrier between the gas and the path's start wasn't searched for in DFT. Beside those counts, a second search from 27 new starts, with another learned potential, offered DFT no further path. The lowest product was also sought by a second search, from new starts. DFT also relaxed an adsorbed form that an earlier search had met on this surface, for this step or another. That gave the adsorbed complex. ", "zero_point_terms": "They are harmonic, from the vibrations of 12 atoms at and around the reacting bonds, with all the others held. DFT's are from central differences of 0.03 Å, which soften the turning of an X–H, so that a free H₂'s or HF's reads up to about 200i cm⁻¹. "}, "known_errors": ["Where 17 saddles from the same search were set against experiments, mostly for small molecules on silicon and metals, r²SCAN+rVV10's energy from the gas was off by 0.38 eV on average (70% of their mean size), and too low in 16. Against seven measured activation energies of eliminations from silanes, halodisilanes and germanes in the gas, r²SCAN+rVV10 with zero-point terms was off by 0.18 eV on average (8%), and missed our mark on the changes between like reactions (0.28 eV off, or about 100% of their mean size). On those molecules ωB97M-V (7%) and CCSD(T) (5%) met our marks. The highest step of one atom's removal didn't predict the measured activation energies of eight whole etches of Si and SiO₂, and missed our mark. Three of those, all by halogens or their atoms, had a stage for which no path to a stable product was found, and the other five were off by 0.8 eV on average (about 80%). These checks, and any counts of repeated searches, are from calculations in our DFT code, another code. The quickest 26 of 28 steps that were searched afresh in both codes had the same sort of outcome, though in one a search found only a part of the path. Their r²SCAN+rVV10 barriers and other energies differed by a mean 0.018 eV (under 2%), and by at most 0.05 eV but for two reaction energies (0.13 and 0.28 eV), whose searches probably found different products. The other 2 weren't compared.", "In a random 44 steps with a whole barrier, a harder search from another seed moved that by a mean 0.04 eV (3%), and lowered no highest saddle by over 0.05 eV, but in two it found only a barrier 0.3 or 0.5 eV (5 or 48%) higher. Of eight with a partial or stray path, it lowered one by 1.05 eV (75% of those barriers' mean). Of 11 with no barrier, it gave a saddle in one. ", "Energies are electronic ones, extrapolated to no smearing, with no zero-point, thermal or entropy terms and no spin–orbit coupling. They hold for this slab and coverage, and the slab's size wasn't varied for this case."], "doubts": ["This is the flat monohydride, whereas a wafer that was last cleaned in HF is rougher and richer in H."], "reacting_bonds": {"mechanism_searched": "The reacting Si atom gains Cl, and the Si atom from which it parts gains H.", "site_and_mechanism": "directly", "bonds_to_form": ["Si49–Cl82", "Si41–H83"], "bonds_to_break": ["Cl82–H83", "Si49–Si41"]}, "outcome": "Two saddles were found on the path. On the way other bonds change, and later change back (in intermediate 1, Si41–Cl82 and Si49–H83 formed). Its highest saddle adds the acid across the bond the other way round, and the H and the halogen then change places. ", "values": [{"quantity": "barrier", "definition": "The energy of saddle 1 less that of the adsorbed complex. It's the path's largest rise from a minimum to a later saddle. The path itself starts 0.12 eV above the latter, and no barrier between those two was calculated.", "eV": {"r²SCAN+rVV10": 1.32, "HSE06-D3(BJ)": 1.42, "rev-vdW-DF2": 1.23, "RPBE": 1.55}, "agreement": "The slab's 3 methods with dispersion span 0.19 eV, or 14% of r²SCAN+rVV10's value.", "zero_point_term_to_add_eV": {"r²SCAN+rVV10": -0.04}}, {"quantity": "saddle's energy from the gas", "definition": "The energy of saddle 1 less that of the reactants apart. It's negative where the saddle lies below the gas's level.", "eV": {"r²SCAN+rVV10": 1.02, "HSE06-D3(BJ)": 1.08, "rev-vdW-DF2": 0.91, "RPBE": 1.58}, "agreement": "The slab's 3 methods with dispersion agree on the sign, and span 0.17 eV, or 17% of r²SCAN+rVV10's value. RPBE, without dispersion, has the same sign as r²SCAN+rVV10.", "zero_point_term_to_add_eV": {"r²SCAN+rVV10": 0.0}}, {"quantity": "reverse barrier", "definition": "The energy of saddle 1 less that of the path's end. It's the largest such rise on the way back from the path's end.", "eV": {"r²SCAN+rVV10": 1.95, "HSE06-D3(BJ)": 1.93, "rev-vdW-DF2": 1.75, "RPBE": 2.0}, "agreement": "The slab's 3 methods with dispersion span 0.20 eV, or 10% of r²SCAN+rVV10's value.", "zero_point_term_to_add_eV": {"r²SCAN+rVV10": -0.06}}, {"quantity": "adsorption energy", "definition": "The energy of the adsorbed complex less that of the reactants apart. It's negative where the gas binds, before it reacts. Only places near the reacting sites were searched.", "eV": {"r²SCAN+rVV10": -0.3, "HSE06-D3(BJ)": -0.34, "rev-vdW-DF2": -0.32, "RPBE": 0.03}, "agreement": "The slab's 3 methods with dispersion agree on the sign, and span 0.04 eV, or 13% of r²SCAN+rVV10's value.", "zero_point_term_to_add_eV": {"r²SCAN+rVV10": 0.05}}, {"quantity": "reaction energy", "definition": "The energy of the path's end less that of the reactants apart. It's negative where the step releases energy. The product is the minimum in which this path ends, and may not be the lowest.", "eV": {"r²SCAN+rVV10": -0.93, "HSE06-D3(BJ)": -0.85, "rev-vdW-DF2": -0.84, "RPBE": -0.42}, "agreement": "The slab's 3 methods with dispersion agree on the sign, and span 0.09 eV, or 10% of r²SCAN+rVV10's value. RPBE, without dispersion, has the same sign as r²SCAN+rVV10.", "zero_point_term_to_add_eV": {"r²SCAN+rVV10": 0.07}}], "rate_constants": {"about": "log₁₀ of rates in s⁻¹ over one saddle at one site, by harmonic transition-state theory. Each takes its method's energies, and r²SCAN+rVV10's quantum vibrations of the atoms that the zero-point terms cover, with those under 50 cm⁻¹ raised to that. The spread is that of the methods with dispersion. It isn't the whole error, since tunnelling, other paths, anharmonic motion and the other atoms' entropy are left out. None is given where a barrier is too low for the theory, or from a molecule that the method binds by under 3kT. They haven't been checked against measurements, and aren't rates of growth or etching.", "tables": [{"of": "From the gas over saddle 1. It's for a free site and an ideal gas at 1 Torr, and holds while adsorbed molecules mostly desorb again. None is given where they would mostly fill the site.", "rates": [{"celsius": 25, "log10_per_second": {"r²SCAN+rVV10": -14.3, "HSE06-D3(BJ)": -15.4, "rev-vdW-DF2": -12.5, "RPBE": -23.8}, "spread_in_decades": 2.9}, {"celsius": 250, "log10_per_second": {"r²SCAN+rVV10": -6.9, "HSE06-D3(BJ)": -7.5, "rev-vdW-DF2": -5.8, "RPBE": -12.3}, "spread_in_decades": 1.7}, {"celsius": 600, "log10_per_second": {"r²SCAN+rVV10": -2.8, "HSE06-D3(BJ)": -3.1, "rev-vdW-DF2": -2.1, "RPBE": -6.0}, "spread_in_decades": 1.0}]}, {"of": "From the adsorbed complex over saddle 1. The molecule can desorb instead, so this doesn't rank gases by how readily they react.", "rates": [{"celsius": 25, "log10_per_second": {"r²SCAN+rVV10": -9.3, "HSE06-D3(BJ)": -11.0, "rev-vdW-DF2": -7.8, "RPBE": null}, "spread_in_decades": 3.2}, {"celsius": 250, "log10_per_second": {"r²SCAN+rVV10": 0.0, "HSE06-D3(BJ)": -0.9, "rev-vdW-DF2": 0.9, "RPBE": null}, "spread_in_decades": 1.8}, {"celsius": 600, "log10_per_second": {"r²SCAN+rVV10": 5.0, "HSE06-D3(BJ)": 4.4, "rev-vdW-DF2": 5.5, "RPBE": null}, "spread_in_decades": 1.1}]}, {"of": "Backwards from the path's end over saddle 1.", "rates": [{"celsius": 25, "log10_per_second": {"r²SCAN+rVV10": -19.3, "HSE06-D3(BJ)": -18.9, "rev-vdW-DF2": -15.9, "RPBE": -20.2}, "spread_in_decades": 3.4}, {"celsius": 250, "log10_per_second": {"r²SCAN+rVV10": -5.4, "HSE06-D3(BJ)": -5.2, "rev-vdW-DF2": -3.4, "RPBE": -5.9}, "spread_in_decades": 2.0}, {"celsius": 600, "log10_per_second": {"r²SCAN+rVV10": 2.0, "HSE06-D3(BJ)": 2.1, "rev-vdW-DF2": 3.2, "RPBE": 1.7}, "spread_in_decades": 1.2}]}]}, "notes": ["A separate search over sites and conformers found no product of this equation alone that lies more than 0.05 eV below this path's."], "states": {"about": "All of these are r²SCAN+rVV10's, unless a key names another method. An atom's number is its place in the cell, and a bonded neighbour is any atom within about 1.3 times the sum of the covalent radii, which at a saddle can be a mere contact. Energies count from the surface before the step, with any arriving gas far away. An imaginary wavenumber is from DFT's curvature along a direction that the optimiser's model gave, so its size is roughly a lower limit. Stiff vibrations are the harmonic ones above 1300 cm⁻¹, of the atoms around the reacting bonds alone. A slab's gap and edges are those of the whole thin slab at its k-points, surface states and underside included, so they aren't the material's own. Those points omit Γ, so they can overstate even the slab's gap, and serve only to compare states. Where a molecule has no bound empty level, its LUMO is a state of its box. The dipole is the whole cell's, and is positive where its positive end is on top. Bader's charges are left out where their basins were doubtful, and on a slab with covalent bonds between like atoms, where their signs can mislead. Hirshfeld's are on another scale, and are usually several times smaller. ", "in_order": [{"state": "the surface before the step", "is": "a minimum", "lengths_Å": {"Si49–Si41": 2.34}, "stiff_vibrations_per_cm": [2150, 2156, 2174], "bonded_neighbours_Å": {"Si41": "Si50 2.33, Si37 2.33, Si49 2.34, Si34 2.39", "Si49": "H73 1.49, O81 1.64, Si41 2.34, Si52 2.41"}, "hirshfeld_charges_e": {"Si41": -0.01, "Si49": 0.24}, "gap_eV": {"r²SCAN+rVV10": 1.86, "HSE06-D3(BJ)": 2.29}, "band_edges_from_the_vacuum_eV": {"r²SCAN+rVV10": {"highest_filled": -5.34, "lowest_empty": -3.49}, "HSE06-D3(BJ)": {"highest_filled": -5.59, "lowest_empty": -3.31}}, "dipole_e_Å": 0.01}, {"state": "the arriving gas", "is": "a molecule of HCl", "lengths_Å": {"Cl82–H83": 1.28}, "stiff_vibrations_per_cm": [2979], "bonded_neighbours_Å": {"Cl82": "H83 1.28", "H83": "Cl82 1.28"}, "hirshfeld_charges_e": {"Cl82": -0.11, "H83": 0.11}, "homo_lumo_gap_eV": {"r²SCAN+rVV10": 7.79, "HSE06-D3(BJ)": 8.3}}, {"state": "the adsorbed complex", "is": "a minimum off the path, the lowest that was found with the gas whole, which may lie at another site", "energy_eV": -0.3, "lengths_Å": {"Cl82–H83": 1.3, "H83–O81": 1.82, "H83–Si49": 2.91}, "stiff_vibrations_per_cm": [2156, 2159, 2181, 2615], "bonded_neighbours_Å": {"Si49": "H73 1.49, O81 1.66, Si41 2.34, Si52 2.40", "O81": "Si49 1.66, Si48 1.68", "Cl82": "H83 1.30", "H83": "Cl82 1.30"}, "hirshfeld_charges_e": {"Si49": 0.23, "O81": -0.28, "Cl82": -0.11, "H83": 0.07}, "gap_eV": {"r²SCAN+rVV10": 1.85, "HSE06-D3(BJ)": 2.29}, "dipole_e_Å": -0.19}, {"state": "the path's start", "is": "a minimum", "energy_eV": -0.18, "lengths_Å": {"Si49–Cl82": 3.9, "Si41–H83": 3.57, "Cl82–H83": 1.29, "Si49–Si41": 2.34}}, {"state": "saddle 1", "is": "a saddle", "energy_eV": 1.02, "lengths_Å": {"Si49–Cl82": 3.39, "Si41–H83": 1.61, "Cl82–H83": 2.09, "Si49–Si41": 2.75}, "angles_deg": {"H83–Cl82–Si49": 22, "Si41–Si49–Cl82": 61, "Cl82–H83–Si41": 116, "Si49–Si41–H83": 33}, "imaginary_wavenumber_per_cm": 264, "stiff_vibrations_per_cm": [1807, 2151, 2203, 2230], "bonded_neighbours_Å": {"Si41": "H83 1.61, Si50 2.33, Si37 2.35, Si34 2.38, Si49 2.75", "Si49": "H73 1.48, H83 1.66, O81 1.62, Si52 2.38, Si41 2.75", "Cl82": "none", "H83": "Si41 1.61, Si49 1.66"}, "hirshfeld_charges_e": {"Si41": 0.08, "Si49": 0.34, "Cl82": -0.25, "H83": -0.05}, "gap_eV": {"r²SCAN+rVV10": 1.82, "HSE06-D3(BJ)": 2.26}, "dipole_e_Å": -0.22}, {"state": "intermediate 1", "is": "a minimum", "energy_eV": -0.2, "lengths_Å": {"Si49–Cl82": 3.39, "Si41–H83": 3.72, "Cl82–H83": 2.82, "Si49–Si41": 3.94}, "other_bonds_since_the_reactants": "Si41–Cl82 and Si49–H83 formed"}, {"state": "saddle 2", "is": "a saddle", "energy_eV": 0.81, "lengths_Å": {"Si49–Cl82": 2.51, "Si41–H83": 1.61, "Cl82–H83": 2.59, "Si49–Si41": 3.01}, "angles_deg": {"H83–Cl82–Si49": 36, "Si41–Si49–Cl82": 55, "Cl82–H83–Si41": 73, "Si49–Si41–H83": 19}, "imaginary_wavenumber_per_cm": 222, "stiff_vibrations_per_cm": [1907, 2145, 2188, 2218], "bonded_neighbours_Å": {"Si41": "H83 1.61, Si50 2.32, Si34 2.37, Si37 2.39, Cl82 2.61", "Si49": "H73 1.48, H83 1.59, O81 1.61, Si52 2.44, Cl82 2.51", "Cl82": "Si49 2.51, Si41 2.61", "H83": "Si49 1.59, Si41 1.61"}, "hirshfeld_charges_e": {"Si41": 0.1, "Si49": 0.34, "Cl82": -0.16, "H83": -0.09}, "gap_eV": {"r²SCAN+rVV10": 1.65, "HSE06-D3(BJ)": 2.11}, "dipole_e_Å": -0.08}, {"state": "the path's end", "is": "a minimum", "energy_eV": -0.93, "lengths_Å": {"Si49–Cl82": 2.06, "Si41–H83": 1.47, "Cl82–H83": 2.94, "Si49–Si41": 3.95}, "stiff_vibrations_per_cm": [2146, 2177, 2191, 2309], "bonded_neighbours_Å": {"Si41": "H83 1.47, Si50 2.34, Si34 2.34, Si37 2.34", "Si49": "H73 1.48, O81 1.64, Cl82 2.06, Si52 2.35", "Cl82": "Si49 2.06", "H83": "Si41 1.47"}, "hirshfeld_charges_e": {"Si41": 0.04, "Si49": 0.32, "Cl82": -0.09, "H83": -0.08}, "gap_eV": {"r²SCAN+rVV10": 1.89, "HSE06-D3(BJ)": 2.31}, "dipole_e_Å": -0.08}]}, "structures": {"about": "Positions in Å of the reacting groups and the atoms that hold them, with the vacuum along +z. The minima and saddles are r²SCAN+rVV10's. The slab is periodic in its plane, so two bonded atoms may be printed a cell apart.", "the path's start": "Si34 2.72 8.14 12.52; Si37 5.47 5.43 12.22; Si41 4.24 6.75 13.72; Si49 3.60 5.06 15.22; Si50 6.02 7.65 14.93; Si52 5.06 3.18 14.97; H73 3.73 5.52 16.64; O81 2.01 4.73 14.99; Cl82 2.71 8.30 17.20; H83 3.14 7.09 17.10", "saddle 1": "Si34 2.70 8.18 12.50; Si37 5.45 5.38 12.24; Si41 4.33 6.88 13.66; Si49 3.59 4.91 15.42; Si50 6.09 7.69 14.95; Si52 5.11 3.14 14.94; H73 3.69 5.34 16.83; O81 2.05 4.66 14.98; Cl82 2.64 8.11 16.01; H83 3.52 6.51 15.00", "saddle 2": "Si34 2.69 8.18 12.47; Si37 5.42 5.47 12.26; Si41 4.26 6.94 13.75; Si49 3.49 4.80 15.72; Si50 6.08 7.72 14.96; Si52 5.08 3.06 15.07; H73 3.53 4.87 17.20; O81 2.05 4.54 15.05; Cl82 2.80 7.21 15.90; H83 4.27 5.55 14.56", "the path's end": "Si34 2.72 8.22 12.39; Si37 5.40 5.42 12.27; Si41 4.19 6.89 13.64; Si49 3.41 3.94 16.14; Si50 5.96 7.70 14.93; Si52 5.21 2.88 15.05; H73 2.81 2.95 17.07; O81 2.25 4.47 15.12; Cl82 4.00 5.52 17.32; H83 3.29 6.14 14.53"}, "run_times": ["relaxations with the learned potential PET-MAD and D3(BJ) (81 atoms): 64 s on 8 vCPUs (AMD EPYC).", "search for the step's paths with the learned potential PET-MAD and D3(BJ) (83 atoms): 6,015 s on 16 vCPUs (AMD EPYC).", "starts for a second search with the learned potential PET-MAD and D3(BJ) (83 atoms): 342 s on 8 vCPUs (Intel Xeon).", "searches for saddles and their ends with a learned potential, and not DFT (83 atoms): 174 s on one shared H100.", "search for the lowest product with the learned potential PET-MAD and D3(BJ) (83 atoms): 142 s on 16 vCPUs (AMD EPYC).", "first guesses at the step's saddles with the learned potential PET-MAD and D3(BJ) (83 atoms): 238 s on 16 vCPUs (AMD EPYC).", "relaxations with a learned potential, and not DFT (83 atoms): 21 s on one shared H100.", "checks of the proposed structures with the learned potential PET-MAD and D3(BJ) (83 atoms): 19 s on 8 vCPUs (AMD EPYC).", "single points of a molecule or a capped cluster in HSE06-D3(BJ), ωB97M-V, r²SCAN+rVV10, in a triple-zeta basis, in PySCF (2 atoms): 6 s on 8 vCPUs (AMD EPYC).", "CCSD(T) of a molecule or a capped cluster in a triple-zeta basis, with MP2 in a quadruple-zeta one, in PySCF (2 atoms): 8 s on 8 vCPUs (AMD EPYC)."]}